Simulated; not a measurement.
{"formula": "Zr5TiRh6", "space_group": "C2/m", "property": "relaxed structure and formation energy", "method": {"name": "r²SCAN", "program": "dft", "known_error": "On alloys and other crystals with few anions or none in our tests, it missed measured formation enthalpies by 0.05 eV per atom and volumes by 1.5% on average. Its competing phases and elements may have used any of our builds. Put on one zero, their energies agreed within 0.13 meV per atom in nine of ten, but about one magnetic run in fifty ended in another state."}, "notes": ["A learned potential took the relaxation's first steps, and DFT finished it. No distortion of lower symmetry was looked for, except any that an order of spins or orbitals brings, so the crystal may be unstable against one.", "The hull is built from a list of measured and predicted phases of these elements, in the same method. Most of those were relaxed by a learned potential and then loosely by DFT, which in a few left the potential's cell as it was.", "In our tests the cohesive energies of 22 transition metals missed by 0.4 eV per atom on average, and a compound carries its elements' errors in proportion.", "The states at the Fermi level are averaged over about 0.1 eV.", "A label such as Zr1 counts that element's sites, in the structure's order.", "The formation energy is relative to ω-Zr (lower in r²SCAN than its usual form), ω-Ti (lower in r²SCAN than its usual form) and fcc Rh.", "Our list of phases has no other structure of this formula, so none was compared."], "values": {"formation_energy_eV_per_atom": -0.878, "energy_above_hull_meV_per_atom": 0, "cohesive_energy_eV_per_atom": 6.36, "band_gap_eV": 0.0, "states_at_fermi_level_per_eV_per_atom": 0.42, "unenhanced_sommerfeld_coefficient_mJ_per_K2_per_mol_of_atoms": 0.99, "density_g_per_cm3": 8.86, "volume_Å3_per_atom": 17.52, "magnetic_order": "none", "dimensions_of_bonding": 3, "is_polar": false, "nearest_neighbours_Å": {"Ti–Rh": 2.64, "Zr–Rh": 2.68}, "neighbours": {"Zr1": "8 Rh (2 at 2.68, 2 at 2.69 and 4 at 2.76 Å), 2 Ti at 3.25 Å and 4 Zr at 3.41 Å", "Zr2": "7 Rh (1 at 2.73, 4 at 2.77 and 2 at 3.15 Å) and 8 Zr at 3.24 to 3.52 Å", "Zr3": "7 Rh at 2.73 to 3.01 Å, 6 Zr at 3.24 to 3.55 Å and 2 Ti at 3.38 Å", "Ti": "8 Rh (2 at 2.64 and 6 at 2.65 Å) and 6 Zr (2 at 3.25 and 4 at 3.38 Å)", "Rh1 and Rh2": "1 Ti at 2.64 to 2.65 Å, 6 Zr at 2.68 to 2.78 Å and 3 Rh at 3.02 to 3.19 Å", "Rh3": "2 Ti at 2.65 Å, 6 Zr at 2.76 to 3.15 Å and 5 Rh (2 at 3.02, 2 at 3.03 and 1 at 3.05 Å)"}, "lowest_mixture_of_other_formulas": [{"formula": "ZrRh", "space_group": "Pnma", "share_of_atoms": 0.5, "formation_energy_eV_per_atom": -0.871, "structure_is_from": "the Materials Project"}, {"formula": "Zr2TiRh3", "space_group": "Immm", "share_of_atoms": 0.5, "formation_energy_eV_per_atom": -0.881, "structure_is_from": "Alexandria"}], "energy_above_that_mixture_meV_per_atom": -2}, "structure": {"cell": {"a": 15.313, "b": 4.324, "c": 6.497, "beta": 102.24}, "sites": [["Zr", "2a", 0, 0, 0], ["Zr", "4i", 0.324, 0, 0.9116], ["Zr", "4i", 0.3268, 0, 0.4137], ["Ti", "2c", 0, 0, 0.5], ["Rh", "4i", 0.141, 0, 0.3253], ["Rh", "4i", 0.1414, 0, 0.816], ["Rh", "4i", 0.4997, 0, 0.2651]], "relaxed_in": "r²SCAN", "before_relaxation": {"source": "a guess, made by putting other elements into another crystal's structure, and relaxing or resizing it with learned potentials", "space_group": "C2/m", "cell": {"a": 15.087, "b": 4.375, "c": 6.548, "beta": 102.53}, "sites": [["Zr", "2a", 0, 0, 0], ["Zr", "4i", 0.3248, 0, 0.9121], ["Zr", "4i", 0.3268, 0, 0.4139], ["Ti", "2c", 0, 0, 0.5], ["Rh", "4i", 0.1417, 0, 0.3258], ["Rh", "4i", 0.1419, 0, 0.8157], ["Rh", "4i", 0.4998, 0, 0.2658]]}}, "notes_on_the_results": {"notes": ["The relaxed crystal is itself among the listed phases, one built by analogy with a form of Zr₅TiCo₆.", "No lower state came from starting with parallel spins."]}, "run_times": {"relaxation_and_ground_state": ["The learned potential PET-MAD, first guess at the structure, which DFT may not use (12 atoms): 10 s on 4 vCPUs (Intel Xeon).", "r²SCAN single point, 2 runs (12 atoms): 21 s (48 k-points, spin-polarised) and 22 s (196 k-points, light settings) on 4 vCPUs (AMD EPYC).", "r²SCAN single point, 3 runs (12 atoms): from 12 s (196 k-points, spin-polarised, light settings) to 15 s (540 k-points) on 16 vCPUs (AMD EPYC), summing to 40 s.", "r²SCAN relaxation (12 atoms, 200 k-points, 6 steps): 17 s on 16 vCPUs (AMD EPYC).", "r²SCAN single point with band energies (12 atoms, 225 k-points, bands at 315 k-points): 17 s on 16 vCPUs (AMD EPYC).", "Together these used 23 vCPU-minutes."]}}